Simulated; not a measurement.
{"formula": "CdNiGa4O8", "space_group": "R3m", "property": "effective masses", "method": {"name": "r²SCAN+U without spin–orbit coupling or phonons, as the bare bands' conductivity masses, averaged over each edge's carriers at 300 K", "program": "The DFT code and BoltzTraP2 26.3.1"}, "notes": ["A carrier's mass is the harmonic mean over directions.", "The distance to the next band is the least at one k-point, among the states within 0.1 eV of the edge.", "The moments are held in their order, which a real crystal may have lost at 300 K. Another order, even of nearly the same energy, can halve or double a heavy mass.", "Values are capped at 50 mₑ. A heavier mass is only rough, and the interpolation's noise can make it far too light.", "These masses can depend strongly on the U, and with the same U two codes differed by a quarter in one of our tests. Real carriers in such a crystal may hop as small polarons, which are left out.", "The remaining notes are on the crystal's structure and ground state.", "In our tests on oxides of divalent Mn or Ni, the gap in r²SCAN with a U was mostly too narrow, by up to 1.8 eV.", "r²SCAN+U can choose the wrong magnetic order, or give one to a crystal that really has none."], "caution": "Some of these results are doubtful; see the notes after them.", "structure": {"cell": {"a": 5.98, "c": 14.669}, "sites": [["Cd", "3a", 0, 0, 0], ["Ni", "3a", 0, 0, 0.3758], ["Ga", "3a", 0, 0, 0.7567], ["Ga", "9b", 0.1631, 0.8369, 0.2114], ["O", "3a", 0, 0, 0.1421], ["O", "3a", 0, 0, 0.6228], ["O", "9b", 0.159, 0.841, 0.4676], ["O", "9b", 0.1884, 0.8116, 0.951]], "relaxed_in": "r²SCAN+U (U = 2.4 eV on Ni)", "starting_structure": "a calculated one from the Alexandria database"}, "values": {"electron_mass_mₑ": 0.26, "electron_masses_by_direction_mₑ": {"in the ab plane": 0.26, "along c": 0.25}, "electron_density_of_states_mass_mₑ": 0.25, "effective_density_of_conduction_states_at_300_K_per_cm3": 3.2e+18, "distance_to_the_next_conduction_band_of_its_spin_eV": 2.31, "hole_mass_mₑ": 8.3, "hole_masses_by_direction_mₑ": {"in the ab plane": 5.7, "along c": "over 50"}, "hole_density_of_states_mass_mₑ": 18, "effective_density_of_valence_states_at_300_K_per_cm3": 1.9e+21, "distance_to_the_next_valence_band_of_its_spin_eV": 0.0}, "ground_state": {"method": "r²SCAN+U", "program": "dft", "energy_above_hull_meV_per_atom": 51, "magnetic_order": "antiferromagnetic"}, "notes_on_the_results": {"notes": ["Holes: 5.71 mₑ in the ab plane and 110 along c, with a harmonic mean of 8.34. Their density-of-states mass, with all bands and valleys, is 18.2 mₑ. Two bands of one spin meet at the edge, to within 5 meV.", "The gap of these bands, 1.49 eV, is well under HSE06's, 2.52, but HSE06 can overstate the gaps of such compounds, so either may be the nearer.", "The magnetic cell is twice as large as the crystal's primitive cell. That folds the bands, so the next band can be the same one, brought from another wavevector."], "on_the_method": {"known_error": "We have no test on magnets or on bands as narrow as its holes', whose masses depend strongly on the functional and the U, and whose real carriers often hop as small polarons."}}, "run_times": {"this_property": ["r²SCAN+U single point with band energies, 6 runs (28 atoms, 200 k-points, spin-polarised): from 38 s (bands at 28 k-points) to 5.2 min (bands at 320 k-points) on 16 vCPUs (Intel Xeon), summing to 15 min.", "BoltzTraP2, band interpolation and Boltzmann transport (28 atoms, 6 bands, 250 irreducible k-points): 14 s on 4 vCPUs (AMD EPYC).", "Together these used 4.1 vCPU-hours."]}}